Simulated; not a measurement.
{"formula": "Cu6ZnO8", "space_group": "Fm-3m", "property": "pair of antisites", "of": {"defect": "Cu and Zn on each other's sites", "charge": 0}, "method": {"name": "r²SCAN supercell, relaxed in a fixed cell", "program": "dft", "known_error": "It wasn't checked against measurement; in our tests larger cells changed it by up to 0.52 eV, and may change it by more where the two atoms aren't neighbours or leave their sites."}, "notes": ["Two nearby atoms of unlike elements, from among Cu and Zn, were exchanged in a ferrimagnetic supercell of 90 atoms that repeats every 11.0 Å, and all atoms were relaxed in the fixed cell.", "The remaining notes are on the crystal's structure and ground state.", "Without a U, r²SCAN can turn an insulating oxide or halide with moments into a metal.", "r²SCAN can give a metal moments that are too large, or that the real one lacks, and can choose the wrong order."], "caution": "The crystal's structure or ground state is in some doubt; see the notes after the results.", "structure": {"cell": {"a": 9.012}, "sites": [["Cu", "24d", 0, 0.25, 0.25], ["Zn", "4a", 0, 0, 0], ["O", "32f", 0.1417, 0.1417, 0.1417]], "relaxed_in": "r²SCAN", "starting_structure": "a calculated one, made by putting other elements into a structure from the Materials Project or the Crystallography Open Database and relaxing it with the learned potential PET-OMat"}, "values": {"energy_to_exchange_two_nearby_atoms_eV": 1.13}, "ground_state": {"method": "r²SCAN", "program": "dft", "energy_above_hull_meV_per_atom": 46, "magnetic_order": "ferrimagnetic", "kind_of_order_is_decided_in_this_method": false}, "notes_on_the_results": {"notes": ["The cheapest pair is Cu–Zn (3.19 Å), whose exchange takes 1.13 eV.", "The mean distance to the atoms that were nearest to each site goes from 1.88 to 1.96 Å with Zn on Cu's site (4 O) and from 2.21 to 2.19 Å with Cu on Zn's site (8 O, which end at 2.04 to 2.31 Å).", "The exchanged atoms' moments: Cu +0.7 μB, against +0.3 on its own site. Each is counted in a sphere whose size follows the atom's shortest bond, so part of a change can come from that. It changes the crystal's net moment by −0.11 μB.", "A learned potential (PET-OMat) gave DFT its first guesses, and found no other low minimum by pushing the atoms around this pair, leaving aside any in which it goes back. Also relaxed: Cu–Zn (3.16 Å), at the same energy; Cu–Zn (3.21 Å), 0.13 eV higher.", "The remaining notes are on the crystal's structure and ground state.", "The magnetic order is undecided, since the lowest states are too close to rank with confidence.", "In its magnetic order, a distortion strains the crystal by up to 0.7% and shifts atoms by up to 0.03 Å, which is averaged out in the structure that is given."]}, "run_times": {"this_property": ["The learned potential PET-OMat, relaxations of a supercell with an antisite pair (90 atoms, 3 defect positions): 41 s on 16 vCPUs (AMD EPYC).", "r²SCAN relaxation in a fixed cell, 5 runs (90 atoms, 20 k-points, spin-polarised): from 2.6 min (4 steps) to 8.0 min (7 steps) on 16 vCPUs (Intel Xeon), summing to 28 min.", "r²SCAN single point, 7 runs (spin-polarised): from 56 s (15 atoms, 810 k-points) to 28 min (90 atoms, 135 k-points) on 16 vCPUs (Intel Xeon), summing to 77 min.", "r²SCAN single point (15 atoms, 120 k-points, spin-polarised): 42 s on 4 vCPUs (Intel Xeon).", "Together these used 28 vCPU-hours.", "Its runs, timed or not, include those on the perfect crystal."]}}